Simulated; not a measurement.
{"formula": "Ba2Ag3ZnIn4", "space_group": "P-4m2", "property": "electric field gradients and quadrupole couplings", "method": {"name": "r²SCAN", "program": "dft", "known_error": "In our tests on 74 crystals, 83 quadrupole couplings of various elements lay typically 10% from the measured ones, and within 25% four times in five, though small ones can be far off."}, "notes": ["The gradients are for atoms at rest. Vzz is the tensor's principal value of largest size. A coupling is the size of eQVzz/h, for the isotope's tabulated quadrupole moment Q (Stone, IAEA, INDC(NDS)-0833, 2021). A site's number counts its element's sites in the structure's order.", "Spin–orbit coupling is left out, which can move the gradients at and beside In. In our tests it moved some heavy elements' by next to nothing, and Bi's in Bi₂Se₃ by over half."], "caution": "Some of these results are doubtful; see the notes after them.", "structure": {"cell": {"a": 4.805, "c": 11.55}, "sites": [["Ba", "2g", 0, 0.5, 0.2433], ["Ag", "1a", 0, 0, 0], ["Ag", "2g", 0, 0.5, 0.6346], ["Zn", "1b", 0.5, 0.5, 0], ["In", "1c", 0.5, 0.5, 0.5], ["In", "1d", 0, 0, 0.5], ["In", "2g", 0, 0.5, 0.8794]], "relaxed_in": "r²SCAN", "starting_structure": "a calculated one from the Alexandria database"}, "values": {"sites": {"Ba": {"Vzz_1e21_V_per_m2": 2.57, "asymmetry": 0.02, "isotope": "137Ba", "quadrupole_coupling_size_MHz": 14.6, "highest_NQR_line_MHz": 7.32}, "Ag1": {"Vzz_1e21_V_per_m2": 1.79, "asymmetry": 0.0}, "Ag2": {"Vzz_1e21_V_per_m2": -1.1, "asymmetry": 0.29}, "Zn": {"Vzz_1e21_V_per_m2": -0.67, "asymmetry": 0.0, "isotope": "67Zn", "quadrupole_coupling_size_MHz": 1.96, "highest_NQR_line_MHz": 0.589}, "In1": {"Vzz_1e21_V_per_m2": -5.51, "asymmetry": 0.0, "Vzz_axis": "along c", "isotope": "115In", "quadrupole_coupling_size_MHz": 103, "highest_NQR_line_MHz": 17.1}, "In2": {"Vzz_1e21_V_per_m2": -5.67, "asymmetry": 0.0, "Vzz_axis": "along c", "isotope": "115In", "quadrupole_coupling_size_MHz": 106, "highest_NQR_line_MHz": 17.6}, "In3": {"Vzz_1e21_V_per_m2": -3.15, "asymmetry": 0.07, "Vzz_axis": "at right angles to c", "isotope": "115In", "quadrupole_coupling_size_MHz": 58.7, "highest_NQR_line_MHz": 9.79}}}, "ground_state": {"method": "r²SCAN", "program": "dft", "energy_above_hull_meV_per_atom": 46, "magnetic_order": "none"}, "notes_on_the_results": {"notes": ["By Löwdin's projections, In1's p orbital along the axis of Vzz holds 0.83 electrons, and the two across it 0.69 each on average; In2's p orbital along the axis of Vzz holds 0.83 electrons, and the two across it 0.69 each on average; In3's p orbital along the axis of Vzz holds 0.94 electrons, and the two across it 0.83 each on average. These counts move charge from anions to cations, so they compare only between sites with like neighbours, and to about 0.03 electron. In our tests an imbalance of under 0.2 electron followed the gradient poorly.", "At Ba, Ag1, Ag2 and Zn, a coarser mesh of k-points may change the gradient by up to a quarter, or by 0.04 × 10²¹ V/m² where it is small."]}, "run_times": {"this_property": ["r²SCAN single point with electric field gradients, 2 runs (10 atoms): 15 s (726 k-points) and 26 s (1,440 k-points) on 16 vCPUs (AMD EPYC).", "r²SCAN single point (10 atoms, 300 k-points): 39 s on 4 vCPUs (AMD EPYC).", "Together these used 14 vCPU-minutes."]}}